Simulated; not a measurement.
{"formula": "LaCoGe3", "space_group": "I4mm", "property": "sound speeds, the Debye temperature, and rough estimates of the thermal conductivity", "method": {"name": "Christoffel's equation for sound, starting from the crystal as relaxed in rev-vdW-DF2", "program": "VASP 6.6.1", "run_in": "rev-vdW-DF2", "by_quantity": ["Debye temperature, longitudinal speed of sound, transverse speed of sound: rev-vdW-DF2, from the elastic constants"], "in_general": "The elastic constants, from strained cells in the ground state's own method, give the speeds and the Debye temperature. Cahill's model gives the conductivity of a glass, and Slack's formula a rough one for the crystal, with no scattering calculated and the anharmonicity guessed from Poisson's ratio. In our test on 51 measured crystals, with r²SCAN's elastic constants, Slack's was typically off by a factor of 2.6, either way. The ground state's own program gives the stresses. Our own scripts fit the elastic constants to them, and apply the published formulas."}, "structure": {"cell": {"a": 4.346, "c": 9.856}, "sites": [["La", "2a", 0, 0, 0], ["Co", "2a", 0, 0, 0.3344], ["Ge", "2a", 0, 0, 0.5671], ["Ge", "4b", 0, 0.5, 0.2423]], "relaxed_in": "rev-vdW-DF2", "starting_structure": "a measured one from the Crystallography Open Database"}, "values": {"longitudinal_sound_speed_of_a_polycrystal_in_km/s": 4.82, "shear_sound_speed_of_a_polycrystal_in_km/s": 2.74, "Debye_mean_of_the_sound_speeds_in_km/s": 3.04, "highest_sound_speed_in_any_direction_in_km/s": 4.94, "lowest_sound_speed_in_any_direction_in_km/s": 2.6, "acoustic_impedance_of_a_polycrystal_in_MRayl": 35.8, "Debye_temperature_from_the_elastic_constants_in_K": 342, "least_lattice_thermal_conductivity_at_300_K_by_Cahill's_model_in_W/(m_K)": 0.75, "lattice_thermal_conductivity_at_300_K_by_Slack's_formula_in_W/(m_K)": null}, "notes_on_the_results": {"notes": ["Sound, from the elastic constants by VASP's rev-vdW-DF2: in a polycrystal 4.82 km/s lengthwise and 2.74 in shear, from a bulk modulus of 98.5 GPa, a shear modulus of 55.6 GPa and a density of 7.42 g/cm³. Its acoustic impedance is 35.8 MRayl.", "The three waves' speeds in km/s are 4.94, 2.88 and 2.60 along a; 4.76, 2.60 and 2.60 along c. Over all directions they range from 2.60 to 4.94.", "Debye temperature: 342 K, from a mean speed of 3.04 km/s, which is over the single crystal's directions and weights the slowest waves most.", "Cahill's model gives 0.75 W/(m K) at 300 K for the conductivity that its lattice would have as a glass, which is roughly the least that it could have.", "In rev-vdW-DF2 it is a metal, whose electrons carry and scatter heat, so Slack's estimate is left out."]}, "run_times": {"this_calculation": ["The learned potential PET-OMat, finite-difference Hessian to precondition DFT's relaxation, 4 runs (5 atoms): 8 to 9 s each on 4 vCPUs (Intel Xeon), summing to 35 s.", "VASP, rev-vdW-DF2 relaxation in a fixed cell for the elastic constants, 4 runs (5 atoms, 16×16×16 k-mesh, 3 steps): 14 to 56 min each on 16 vCPUs, summing to 2.2 h.", "Together these used 36 vCPU-hours."]}}